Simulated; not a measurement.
{"formula": "TcI3Br", "space_group": "P2_1/m", "property": "effective masses", "method": {"name": "r²SCAN+rVV10 without spin–orbit coupling or phonons, as the bare bands' conductivity masses, averaged over each edge's carriers at 300 K", "program": "The DFT code and BoltzTraP2 26.3.1"}, "notes": ["A carrier's mass is the harmonic mean over directions.", "The distance to the next band is the least at one k-point, among the states within 0.1 eV of the edge.", "Spin–orbit coupling on its heavy atoms can change the masses markedly.", "The moments are held in their order, which a real crystal may have lost at 300 K. Another order, even of nearly the same energy, can halve or double a heavy mass.", "The remaining notes are on the crystal's structure and ground state.", "A non-collinear magnetic order, of which none was calculated, may be lower.", "Without a U, the gap in r²SCAN+rVV10 of a compound with moments on an open d shell can be several times too narrow.", "With spin–orbit coupling a gap in r²SCAN+rVV10 is usually too narrow, so it needn't be nearer the real one than the gap without.", "r²SCAN+rVV10 can choose the wrong magnetic order, or give one to a crystal that really has none."], "caution": "Some of these results are doubtful; see the notes after them.", "structure": {"cell": {"a": 6.465, "b": 7.794, "c": 6.674, "beta": 96.24}, "sites": [["Tc", "2e", 0.0017, 0.25, 0.0014], ["I", "2e", 0.2977, 0.25, 0.3135], ["I", "4f", 0.2121, -0.0001, 0.8137], ["Br", "2e", 0.727, 0.25, 0.711]], "relaxed_in": "r²SCAN+rVV10", "starting_structure": "a calculated one from the Alexandria database"}, "values": {"electron_mass_mₑ": 6.1, "electron_masses_by_direction_mₑ": {"along b": 3.9, "at 6° from [10−1]": 7.4, "at 7° from [101]": 10}, "electron_density_of_states_mass_mₑ": 5.6, "effective_density_of_conduction_states_at_300_K_per_cm3": 3.3e+20, "distance_to_the_next_conduction_band_of_its_spin_eV": 0.13, "hole_mass_mₑ": 1.7, "hole_masses_by_direction_mₑ": {"along c": 1.3, "normal to the bc plane": 1.9, "along b": 1.9}, "hole_density_of_states_mass_mₑ": 1.8, "effective_density_of_valence_states_at_300_K_per_cm3": 5.9e+19, "distance_to_the_next_valence_band_of_its_spin_eV": 0.01}, "ground_state": {"method": "r²SCAN+rVV10", "program": "dft", "energy_above_hull_meV_per_atom": 38, "magnetic_order": "antiferromagnetic"}, "notes_on_the_results": {"notes": ["The gap of these bands, 0.54 eV, is well under HSE06's, 1.14, so their edges may be other states than the real ones, or have other shapes.", "The magnetic cell is twice as large as the crystal's primitive cell. That folds the bands, so the next band can be the same one, brought from another wavevector.", "The remaining notes are on the crystal's structure and ground state.", "In its magnetic order, a distortion strains the crystal by up to 0.6% and shifts atoms by up to 0.06 Å, which is averaged out in the structure that is given.", "The ground state's band edges weren't searched for again with spin–orbit coupling, so its gap with that may be too wide."], "on_the_method": {"known_error": "We have no test on magnets or on bands as narrow as its electrons', whose masses depend strongly on the functional, and whose real carriers often hop as small polarons."}}, "run_times": {"this_property": ["r²SCAN+rVV10 single point with band energies, 6 runs (20 atoms, 144 k-points, spin-polarised): from 81 s (bands at 196 k-points) to 6.9 min (bands at 320 k-points) on 16 vCPUs, summing to 24 min.", "BoltzTraP2, band interpolation and Boltzmann transport (20 atoms, 20 bands, 761 irreducible k-points): 28 s on 4 vCPUs (Intel Xeon).", "Together these used 6.6 vCPU-hours."]}}